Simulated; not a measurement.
{"formula": "RbLiPtCl6", "space_group": "P312", "property": "band gap", "method": {"name": "HSE06, without phonons or spin–orbit coupling, but for the values that name the coupling", "program": "dft", "known_error": "We have no test on such crystals, and in our tests on nine compounds of Pd, Pt or Ir without moments, none an oxide, fluoride or chloride, HSE06 missed the measured gap by 0.3 eV on average, either way."}, "notes": ["If this gap lies between the filled and the empty d levels of Pt, excitations within that shell can absorb light far below it.", "HSE06's band edges were sought on its k-mesh, at points where the ground state's bands lie at or near their edges, and where its own levels pointed to a narrower gap. So a place that symmetry doesn't fix is usually taken from those bands, and is only rough.", "The change that spin–orbit coupling makes to the gap is from HSE06 made self-consistent with it.", "Coordinates of k are in the reciprocal axes of the conventional cell."], "values": {"band_gap_eV": 3.51, "gap_type": "direct", "valence_top_at": "near k = (0.33, 0.33, 0.13)", "conduction_bottom_at": "near k = (0.33, 0.33, 0.13)", "least_direct_gap_eV": 3.51, "band_gap_with_spin_orbit_eV": 3.4, "least_direct_gap_with_spin_orbit_eV": 3.4}, "structure": {"cell": {"a": 6.282, "c": 7.282}, "sites": [["Rb", "1a", 0, 0, 0], ["Li", "1d", "1/3", "2/3", 0.5], ["Pt", "1f", "2/3", "1/3", 0.5], ["Cl", "6l", 0.3725, 0.0227, 0.3151]], "relaxed_in": "r²SCAN+rVV10", "starting_structure": "a calculated one from the Alexandria database"}, "ground_state": {"method": "r²SCAN+rVV10", "program": "dft", "energy_above_hull_meV_per_atom": 74, "band_gap_eV": 2.42, "band_gap_with_spin_orbit_eV": 2.27, "magnetic_order": "none"}, "run_times": {"this_property": ["HSE06 single point with band energies, 2 runs (9 atoms): 20 s (3×3×3 k-mesh, bands at 4 k-points) and 37 s (4×4×4 k-mesh, bands at 3 k-points) on 16 vCPUs (Intel Xeon).", "HSE06+SOC single point with band energies (9 atoms, 3×3×3 k-mesh, bands at 4 k-points): 2.8 min on 16 vCPUs (Intel Xeon).", "Together these used 60 vCPU-minutes."]}}